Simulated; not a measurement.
{"material": "amorphous Al₁O₀.₃₃N₀.₇₈ on Si", "family": "amorphous insulators on silicon, germanium and other cubic channels", "design": {"channel": "Si", "host": "Al", "guest": null, "share": 0.3, "nitrogen": 0.7}, "what": "band alignment of amorphous Al₁O₀.₃₃N₀.₇₈ and Si(001), as the mean of 10 stacks", "method": "A stack is periodic, with two abrupt interfaces on Si(001), and has no native oxide, interlayer or hydrogen. No fixed charge is added. The insulator has just enough extra anions to take the electrons of the faces' cut bonds. The insulator was melted and quenched between the faces by the learned potential PET-MAD, with every mass set to 25 u, under restraints that keep the channel whole, its back bonds free of anions, the anions apart and the film unpolarised. Then r²SCAN relaxed it for up to about eight steps at one k-point, with the channel's inner planes held, and lined up the two sides by the potentials at their atoms. The insulator's edges are medians over 6 cells of the glass alone, which PET-MAD quenched and r²SCAN relaxed. They are from PBE0 with 1/ε∞ of exact exchange, in one snapshot of PET-MAD's zero-point and 300 K vibrations. The channel's edges are HSE06's at r²SCAN's lattice, with the valence edge raised as spin–orbit coupling raises r²SCAN's. The code is our DFT code, but for the channel's lattice and spin–orbit shift and the glass's ε∞, which are VASP's. VASP is version 6.6.1, in our patched build r9 for the channel, and our patched build r10 for the permittivity. Stacks and cells of the glass are tested by their structures, with limits of our own, and those that fail are left out of the means. A stack fails if no chain of bonds leads through its insulator, if it holds a molecule of N₂, or if it partly crystallised. A cell of the glass fails for either of the last two reasons, and also counts as partly crystallised if neighbouring cations' bond-order vectors q₆ overlap by over 0.5 on average. One with a bond between two anions is also run in r²SCAN on 2×2×2 k-points, and fails unless it has a gap of at least 0.5 eV there. Any that fail several tests are counted under only one. The method's own check against measurements was made without these tests. PET-MAD gives forces in two ways, as the gradient of its energy and by a quicker direct prediction, which needn't agree with it. The glass alone was quenched with the gradient. The stacks, and the glasses in the method's own check against measurements, were quenched with the direct forces. On average, the middles of the stacks' films are 94% as dense as the glass. In 4 of the 10 stacks that count, the potential bends inside the channel as if that had lost electrons to the film. The optical permittivity is from r²SCAN in VASP.", "check_against_measurements": {"summary": "This method failed its check, against internal photoemission from one group on 12 channels and photoemission from seven groups on silicon. Between channels, a change in the insulator's conduction edge over the channel's valence edge was 0.68 eV off (root mean square), where 0.5 was allowed and predicting no change gives 0.70. A change of insulator was 0.69 eV off for electrons, against 0.64, and 0.87 for holes, against 0.92. Without silica, both were about twice as far off as predicting no change. Against internal photoemission, the conduction edges of insulators other than silica lay 0.5 eV too low on silicon, on average, and 0.5 eV too high on germanium. Barriers for holes were 0.7 eV too high on average, and Al₂O₃'s and HfO₂'s on silicon 0.9 to 2.3 eV too high. Nine of the alloy channels weren't compared, SiGe among them. The channel's gap, which the barrier for electrons subtracts, is unchecked, as are the density, the permittivity and the bonds.", "properties": {}}, "caveats": ["The potential feels no long-range field, and it sets where the ions near the interface end up, and so the interface's dipole. Melting eight pairs again in r²SCAN moved their mean barriers by up to 0.7 eV, and the standard errors leave that out.", "A stack has a gap if r²SCAN gives it over 0.3 eV at its one k-point. The others are averaged in, and the mean is unsound if they are the majority.", "By our own rule, a cell is partly crystallised if its cations' strongest Bragg peak is over half a perfect crystal's. Glassy ones have 0.15 to 0.4 of it, and some lie between.", "The hybrid's gaps of these glasses can miss those of real films by about 2 eV either way. Silica's is 9.9 eV against a measured 8.9 (Afanas'ev and Stesmans, 2000)."], "percent_of_stacks_with_a_gap": 60.0, "channel_gap_ev": 1.117, "values": {"electron_barrier_ev": null, "hole_barrier_ev": null, "insulator_gap_ev": 4.247, "density_g_cm3": 3.034, "optical_permittivity": 3.93}, "standard_errors_of_sampling": {"electron_barrier_ev": null, "hole_barrier_ev": null, "insulator_gap_ev": 0.084, "density_g_cm3": 0.021, "optical_permittivity": 0.024}, "standard_deviation_between_stacks_ev": null, "with_the_glass_edges_from": {"r2scan": {"electron_barrier_ev": null, "hole_barrier_ev": null}, "hse06": {"electron_barrier_ev": null, "hole_barrier_ev": null}, "dielectric_dependent_pbe0_at_rest": {"electron_barrier_ev": null, "hole_barrier_ev": null}}, "tests_of_the_structures": {"stacks": {"calculated": 10, "passed": 10}, "cells_of_the_glass": {"calculated": 6, "passed": 6}}, "definitions": "The barrier for holes is the channel's valence edge less the insulator's, and that for electrons is the insulator's conduction edge less the channel's. By our own rule, the glass's valence edge passes over one filled level for every 20 anions, which in oxides usually puts it 0.2 to 0.7 eV under the highest, and with nitrogen can put it further. Its conduction edge passes over up to as many empty levels that are spread over fewer than ten atoms.", "notes_on_the_results": {"why_null": "On silicon, melts by this potential put the conduction edges of Al₂O₃, AlN and ZrO₂ 0.9 to 1.7 eV below those from internal photoemission, so such melts' barriers are left null where the cations are mostly Al or mostly Zr. Values of standard_deviation_between_stacks_ev that aren't known to be sound are left out."}, "run_times": ["r²SCAN and HSE06 on the channel's crystal in our DFT code (8 atoms): 26 s on 16 vCPUs (Intel Xeon).", "melt and quench of the insulator on the channel with PET-MAD, 10 runs (256 atoms): 643 to 3,160 s each on 16 vCPUs (AMD EPYC, Intel Xeon).", "r²SCAN relaxation of the stack in our DFT code, 10 runs (256 atoms): 83 to 354 s each on 16 vCPUs (AMD EPYC, Intel Xeon).", "melt, quench and vibrations of the glass with PET-MAD, on its energy's gradient, 6 runs (135 atoms): 4,483 to 4,625 s each on 4 vCPUs (AMD EPYC).", "r²SCAN relaxation of the glass in our DFT code, 6 runs (135 atoms): 66 to 176 s each on 16 vCPUs (AMD EPYC).", "levels of the glass in our DFT code, once with HSE06 and twice with dielectric-dependent PBE0, 6 runs (135 atoms): 134 to 224 s each on 16 vCPUs (AMD EPYC, Intel Xeon)."]}